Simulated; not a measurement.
{"formula": "Sc4TiAl", "space_group": "Cmmm", "property": "magnetic ground state among collinear orders", "method": {"name": "r²SCAN", "program": "dft", "known_error": "On metals with no moment on V to Ni or in an f shell in our tests, it told rightly whether a magnet has a net moment or is an antiferromagnet in 4 of 7, gave moments to 7 of 18 that have no magnetic order, and made weak magnets' moments several times too large. Its competing phases and elements may have used any of our builds. Put on one zero, their energies agreed within 0.13 meV per atom in nine of ten, but about one magnetic run in fifty ended in another state."}, "notes": ["The moments are spins alone, and a site's is that within a sphere whose radius is about 0.4 of its atom's shortest bond.", "A label such as Sc1 counts that element's sites, in the structure's order.", "r²SCAN can give a metal moments that are too large, or that the real one lacks, and can choose the wrong order."], "caution": "Some of these results are doubtful; see the notes after them.", "values": {"magnetic_order": "antiferromagnetic", "kind_of_order_is_decided_in_this_method": true, "net_moment_μB_per_formula_unit": 0.0, "site_moments_μB": {"Sc1": [0.18, -0.18], "Sc2": [0.17, -0.17], "Ti": [1.28, -1.28], "Al": [0.07, -0.07]}, "list_of_orders": [{"order": "the ground state's order (spins opposed in none of the Ti–Ti pairs at 4.40 Å, none at 4.42 Å and all at 7.08 Å)", "energy_meV_per_magnetic_atom": -8.5}, {"order": "spins opposed in all of the Ti–Ti pairs at 4.40 Å, none at 4.42 Å and none at 7.08 Å", "energy_meV_per_magnetic_atom": -1.7}, {"order": "parallel spins", "energy_meV_per_magnetic_atom": 0}, {"order": "spins opposed in all of the Ti–Ti pairs at 4.40 Å, none at 4.42 Å and all at 7.08 Å", "energy_meV_per_magnetic_atom": 18.2}]}, "structure": {"cell": {"a": 4.412, "b": 13.52, "c": 4.389}, "sites": [["Sc", "4i", 0, 0.3427, 0], ["Sc", "4j", 0, 0.1529, 0.5], ["Ti", "2a", 0, 0, 0], ["Al", "2c", 0.5, 0, 0.5]], "relaxed_in": "r²SCAN", "starting_structure": "a calculated one from the Alexandria database"}, "ground_state": {"method": "r²SCAN", "program": "dft", "energy_above_hull_meV_per_atom": 73}, "notes_on_the_results": {"notes": ["By their coarse meshes of k-points, the list's energies can be several meV off.", "Spins are parallel out to 6.22 Å, and opposed in all of the Ti–Ti pairs at 7.11 Å and in all at 8.36 Å. The spins form alternating (010) layers, 6.8 Å apart.", "This is the lowest state found from seven collinear starts. The list's distances and energies, per Ti, are from rougher runs with fewer k-points, on the structure relaxed from parallel spins. With the two compared states relaxed and with the full k-points, this state lies 10.6 meV per Ti below parallel spins. The list leaves out further states, from +28 up."]}}